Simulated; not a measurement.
{"formula": "Rb3NaCe2Te6", "space_group": "C2/m", "property": "effective masses", "method": {"name": "r²SCAN+rVV10 without spin–orbit coupling or phonons, as the bare bands' conductivity masses, averaged over each edge's carriers at 300 K", "program": "The DFT code and BoltzTraP2 26.3.1"}, "notes": ["A carrier's mass is the harmonic mean over directions.", "The distance to the next band is the least at one k-point, among the states within 0.1 eV of the edge.", "A density-of-states mass gives the effective density of states at 300 K, and can lie under the conductivity mass where a band isn't parabolic.", "Spin–orbit coupling on its heavy atoms can change the masses markedly.", "Values are capped at 50 mₑ. A heavier mass is only rough, and the interpolation's noise can make it far too light.", "Coordinates of k are in the reciprocal axes of the conventional cell.", "The remaining notes are on the crystal's structure and ground state.", "r²SCAN leaves the 4f electron of trivalent Ce at the Fermi level, which can make an insulator a metal. A partly filled 4f shell has several states in r²SCAN, and a calculation can end in one that is up to 0.1 eV per atom above the lowest.", "Without spin–orbit coupling, a narrow gap in r²SCAN+rVV10 of a compound of Sb, Te, Hg or Tl can be too wide as well as too narrow.", "With spin–orbit coupling a gap in r²SCAN+rVV10 is usually too narrow, so it needn't be nearer the real one than the gap without."], "caution": "Some of these results are doubtful; see the notes after them.", "structure": {"cell": {"a": 7.982, "b": 13.817, "c": 8.754, "beta": 107.56}, "sites": [["Rb", "2a", 0, 0, 0], ["Rb", "4g", 0, 0.3417, 0], ["Na", "2d", 0, 0.5, 0.5], ["Ce", "4h", 0, 0.1676, 0.5], ["Te", "4i", 0.216, 0, 0.6993], ["Te", "8j", 0.2443, 0.3239, 0.7043]], "relaxed_in": "r²SCAN+rVV10", "starting_structure": "a calculated one from the Alexandria database"}, "values": {"electron_mass_mₑ": "over 50", "electron_masses_by_direction_mₑ": {"along a": "over 50", "along b": "over 50", "normal to the ab plane": "over 50"}, "electron_density_of_states_mass_mₑ": 29, "effective_density_of_conduction_states_at_300_K_per_cm3": 3.8e+21, "conduction_bottom_at": "zone-boundary point k = (0, 0, 0.5)", "distance_to_the_next_conduction_band_eV": 0.0, "hole_mass_mₑ": 2.6, "hole_masses_by_direction_mₑ": {"at 3° from the normal to the ab plane": 10, "across that direction": 1.9}, "hole_density_of_states_mass_mₑ": 8.2, "effective_density_of_valence_states_at_300_K_per_cm3": 5.9e+20, "valence_top_at": "zone-boundary point k = (0.5, 0.5, 0)", "distance_to_the_next_valence_band_eV": 0.0}, "ground_state": {"method": "r²SCAN+rVV10", "program": "dft", "energy_above_hull_meV_per_atom": 50, "magnetic_order": "none"}, "notes_on_the_results": {"notes": ["The conduction band comes within 0.02 eV of its bottom at Γ too.", "Electrons, whose edge lies at the zone-boundary point k = (0, 0, 0.5): 180 mₑ along a, 180 along b and 8300 normal to the ab plane, with a harmonic mean of 260. Their band comes within 0.02 eV of that edge at Γ, where the gap counts as direct. Their density-of-states mass, with all bands and valleys, is 28.5 mₑ. At the edge's own wavevector, the next band lies 0.04 eV higher. Among the states within 0.1 eV of the edge, that vertical distance falls to zero.", "The valence band comes within 0.02 eV of its top at Γ too.", "The conduction band may be cerium's 4f, which r²SCAN misplaces.", "The remaining notes are on the crystal's structure and ground state.", "Its Ce comes out tetravalent, with no moment, which is doubtful in a compound without N, O, F or Cl: in our tests Ce was trivalent in all 30 such compounds that had a gap and a measured structure, though most of their formulas ask for that. So the real crystal, if it exists, may have moments on Ce, and then a narrower gap or none, whatever the method's usual error."], "on_the_method": {"known_error": "We have no test on bands as narrow as its electrons', whose masses depend strongly on the functional, and whose real carriers often hop as small polarons."}}, "run_times": {"this_property": ["r²SCAN+rVV10 single point with band energies, 6 runs (12 atoms, 63 k-points): from 10 s (bands at 42 k-points) to 60 s (bands at 286 k-points) on 16 vCPUs (Intel Xeon), summing to 4.1 min.", "BoltzTraP2, band interpolation and Boltzmann transport (12 atoms, 21 bands, 650 irreducible k-points): 31 s on 4 vCPUs (AMD EPYC).", "Together these used 67 vCPU-minutes."]}}